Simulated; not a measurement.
{"formula": "Ra3Ta2VO9", "space_group": "P-3m1", "property": "effective masses", "method": {"name": "r²SCAN+U without spin–orbit coupling or phonons, as the bare bands' conductivity masses, averaged over each edge's carriers at 300 K", "program": "The DFT code and BoltzTraP2 26.3.1"}, "notes": ["A carrier's mass is the harmonic mean over directions.", "The distance to the next band is the least at one k-point, among the states within 0.1 eV of the edge.", "The masses are averaged over magnetic domains.", "Spin–orbit coupling on its heavy atoms can change the masses markedly.", "The moments are held in their order, which a real crystal may have lost at 300 K. Another order, even of nearly the same energy, can halve or double a heavy mass.", "These masses can depend strongly on the U, and with the same U two codes differed by a quarter in one of our tests. Real carriers in such a crystal may hop as small polarons, which are left out.", "The remaining notes are on the crystal's structure and ground state.", "Nearly all the compounds of Ra from which the hull is built are copies of like elements' compounds, so a missing competing phase is likelier than usual.", "In our tests on oxides, the gap in r²SCAN with a U missed measured ones by 0.5 eV on average, and was about as often too wide as too narrow.", "r²SCAN+U can choose the wrong magnetic order, or give one to a crystal that really has none."], "caution": "Some of these results are doubtful; see the notes after them.", "values": {"electron_mass_mₑ": 1.3, "electron_masses_by_direction_mₑ": {"in the ab plane": 1.1, "along c": 2.8}, "electron_density_of_states_mass_mₑ": 3.4, "effective_density_of_conduction_states_at_300_K_per_cm3": 1.6e+20, "distance_to_the_next_conduction_band_of_its_spin_eV": 0.04, "hole_mass_mₑ": 3.0, "hole_masses_by_direction_mₑ": {"in the ab plane": 2.1, "along c": 44}, "hole_density_of_states_mass_mₑ": 6.2, "effective_density_of_valence_states_at_300_K_per_cm3": 3.8e+20, "distance_to_the_next_valence_band_of_its_spin_eV": 0.08}, "structure": {"cell": {"a": 5.862, "c": 7.207}, "sites": [["Ra", "1a", 0, 0, 0], ["Ra", "2d", "1/3", "2/3", 0.3369], ["Ta", "2d", "1/3", "2/3", 0.8256], ["V", "1b", 0, 0, 0.5], ["O", "3e", 0.5, 0, 0], ["O", "6i", 0.1737, 0.8263, 0.6778]], "relaxed_in": "r²SCAN+U (U = 1 eV on V)", "starting_structure": "a guess, made by putting other elements into another crystal's structure, with its cell estimated from like compounds, by learned potentials and a fit to DFT's volumes"}, "ground_state": {"method": "r²SCAN+U", "program": "dft", "energy_above_hull_meV_per_atom": 0, "magnetic_order": "antiferromagnetic"}, "notes_on_the_results": {"notes": ["The magnetic cell is twice as large as the crystal's primitive cell. That folds the bands, so the next band can be the same one, brought from another wavevector.", "The remaining notes are on the crystal's structure and ground state.", "The lowest calculated mixture of competing phases rests on the fitted energy of V, with which that metal's compounds are usually off by 0.1 eV for each of its atoms, and seldom by over 0.3. Alloys and other metal-rich compounds of V are left out in r²SCAN+U, and one of them might lower the mixture.", "A non-collinear magnetic order, of which none was calculated, is likely to be lower."], "on_the_method": {"known_error": "We have no test on magnets or on bands as narrow as its holes', whose masses depend strongly on the functional and the U, and whose real carriers often hop as small polarons."}}, "run_times": {"this_property": ["r²SCAN+U single point with band energies, 6 runs (30 atoms, 120 k-points, spin-polarised): from 32 s (bands at 2 k-points) to 6.7 min (bands at 320 k-points) on 16 vCPUs (Intel Xeon), summing to 23 min.", "BoltzTraP2, band interpolation and Boltzmann transport (30 atoms, 14 bands, 532 irreducible k-points): 5 s on 4 vCPUs (Intel Xeon).", "Together these used 6.2 vCPU-hours."]}}